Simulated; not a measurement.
{"formula": "C10H20I2Si2", "space_group": "P-1", "property": "Bader charges", "method": {"name": "r²SCAN+rVV10, with Bader's analysis of the density", "program": "our DFT code", "known_error": "In our tests on over 100 crystals, our DFT code's and VASP's mean charges of an element differed by 0.01 e in the median, and by about 0.3 e at most, in perchlorates, where our DFT code's match a calculation with all the electrons."}, "notes": ["Sites are numbered by element in the order of the structure's list, and are given only where an element's atoms differ by 0.05 e or more.", "A Bader charge is not an oxidation state: in a salt it's usually smaller, and in an alloy it also counts how the atoms share the space.", "Our own script averages the atoms' charges, and gives any maximum of the density on a bond between two like atoms of a non-metal or metalloid to those atoms.", "The values leave out spin–orbit coupling.", "The remaining notes are on the crystal's structure and ground state.", "In a crystal of molecules, the gap in r²SCAN+rVV10 was typically 35 to 45% narrower than by G₀W₀ in our tests."], "values": {"mean_charges_e": {"Si": 2.93, "C": -0.66, "H": 0.03, "I": 0.07}, "charges_of_unlike_sites_e": {"C1": -0.02, "C2": -0.8, "C3": -0.89, "C4": -0.79, "C5": -0.79, "C6": -0.8, "C7": -0.88, "C8": -0.79, "C9": -0.81, "C10": -0.01, "H1": 0.02, "H2": 0.01, "H3": 0.03, "H4": 0.02, "H5": 0.03, "H6": 0.07, "H7": 0.01, "H8": 0.02, "H9": 0.02, "H10": 0.03, "H11": 0.03, "H12": 0.03, "H13": 0.02, "H14": 0.03, "H15": 0.02, "H16": 0.03, "H17": 0.03, "H18": 0.03, "H19": 0.06, "H20": 0.03}, "mean_basin_volumes_Å3": {"Si": 4.5, "C": 13.9, "H": 7.2, "I": 44.9}}, "structure": {"cell": {"a": 6.25, "b": 11.264, "c": 11.465, "alpha": 102.39, "beta": 90.62, "gamma": 91.29}, "sites": [["Si", "2i", 0.036, 0.1329, 0.3092], ["Si", "2i", 0.2551, 0.632, 0.2745], ["C", "2i", 0.0156, 0.9833, 0.9367], ["C", "2i", 0.04, 0.3823, 0.7048], ["C", "2i", 0.107, 0.0907, 0.147], ["C", "2i", 0.0977, 0.7168, 0.6598], ["C", "2i", 0.1533, 0.9891, 0.6637], ["C", "2i", 0.28, 0.1459, 0.407], ["C", "2i", 0.3161, 0.5906, 0.1115], ["C", "2i", 0.3501, 0.793, 0.33], ["C", "2i", 0.3979, 0.5254, 0.3512], ["C", "2i", 0.4709, 0.5162, 0.0616], ["H", "2i", -0.012, 0.6436, 0.6715], ["H", "2i", 0.0758, 0.3704, 0.6099], ["H", "2i", 0.0999, 0.4724, 0.7504], ["H", "2i", 0.084, 0.079, 0.69], ["H", "2i", 0.1284, 0.3153, 0.7408], ["H", "2i", 0.1582, 0.0227, 0.9044], ["H", "2i", 0.1516, 0.6957, 0.5673], ["H", "2i", 0.1931, 0.9748, 0.5692], ["H", "2i", 0.2329, 0.1702, 0.5005], ["H", "2i", 0.2373, 0.7171, 0.718], ["H", "2i", 0.303, 0.9899, 0.7141], ["H", "2i", 0.2766, 0.852, 0.2773], ["H", "2i", 0.3112, 0.8267, 0.4238], ["H", "2i", 0.3667, 0.0611, 0.3946], ["H", "2i", 0.3453, 0.5368, 0.4435], ["H", "2i", 0.3908, 0.217, 0.391], ["H", "2i", 0.3658, 0.4308, 0.3062], ["H", "2i", 0.4292, 0.4585, 0.6465], ["H", "2i", 0.4365, 0.5252, 0.8772], ["H", "2i", 0.4766, 0.1986, 0.6781], ["I", "2i", 0.1179, 0.6786, 0.0063], ["I", "2i", 0.3911, 0.1741, 0.0975]], "relaxed_in": "r²SCAN+rVV10", "starting_structure": "a measured one from the Crystallography Open Database"}, "ground_state": {"method": "r²SCAN+rVV10", "program": "our DFT code", "energy_above_hull_meV_per_atom": 131, "magnetic_order": "none"}, "notes_on_the_results": {"notes": ["The basins leave out 3% of the cell, where the density is under 0.001 electrons per bohr³.", "The remaining notes are on the crystal's structure and ground state.", "Its volume ends 5% smaller than in the measured structure from which it began. The calculation leaves out thermal and zero-point expansion."]}, "run_times": {"this_property": ["Our DFT code, r²SCAN+rVV10 single point with Bader charges (68 atoms, 54 k-points): 56 s on 16 vCPUs (AMD EPYC)."]}}